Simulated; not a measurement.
{"material": "I4/mmm Bi₂O₂Se(103) on Ia-3 AgSbF₆(110)", "family": "junctions of semiconductors and insulators", "design": {"substrate": "AgSbF6", "film": "Bi2O2Se", "fit": 1}, "method": "One abrupt interface between two stoichiometric slabs in vacuum, at 0 K, with the film strained to the substrate. Indices are on the axes of each space group's standard setting. Each crystal was relaxed beforehand in r²SCAN+rVV10 in VASP. The learned potential PET-MAD ranked its faces and endings, and with D3 chose the arrangement, and but for magnetic metals and some other magnets set the film's thinning and inner displacements and each slab's far face, which DFT holds as they are. r²SCAN+rVV10 in our DFT code (PAW, 480 eV, dipole correction) relaxed up to 6 Å on each side of the interface, and the same atoms of each slab alone, for up to three pairs of endings. The values are those of the pair with the highest work of separation less the cost of its two cuts, which is the potential's less what the bare slabs gain in DFT. Band edges are those of the unstrained bulk crystals in HSE06, plus any spin–orbit shift, lined up by the atoms' potentials in each slab's middle, and followed to the interface along any field there. The spin–orbit shifts of Bi₂O₂Se are HSE06's own, on that build. They're how far the whole zone's edges move, against the mean potential, when the coupling is turned on. The spin–orbit shifts of AgSbF₆ are from r²SCAN in VASP.", "check_against_measurements": {"summary": "The valence offsets were compared with published measurements on 103 pairs, whatever face was measured, and the conduction offsets on 40, many of them derived from measured gaps. They were 0.91 and 0.93 eV off (root mean square). Half of the valence offsets were within 0.38 eV, but 19 missed by over 1 eV, and the worst by 3.9 eV. Sorted afterwards, those with a face that is said to be made neutral by a partly filled plane, or with a warning of a field, did no better than predicting no change, and those with a gap of over 6 eV were about 1.2 eV off. The work and the dipole are unchecked. About a fifth of the library was added after this comparison: most of its magnets, ordered alloys and semimetals, every crystal of over 24 atoms, and those with Pr, Nd or a noble gas.", "properties": {"valence offset": {"bar": "missed, with a mean error in a change of 0.92 eV, against a bar of 0.35 and 1.76 for predicting no change", "least_change_taken_as_resolved": "0.95 eV"}, "conduction offset": {"bar": "missed, with a mean error in a change of 0.70 eV, against a bar of 0.35 and 1.42 for predicting no change", "least_change_taken_as_resolved": "0.95 eV"}}}, "known_limit": "Our DFT code often warns that a k-mesh, which is shifted off Γ, lacks the crystal's symmetry. For 107 bulk crystals with that warning, the HSE06 gaps were within 0.1 eV of VASP's. Its effect on the slabs is untested.", "warnings": ["Only those faces of AgSbF₆ that have small cells were tried, so it may have one of lower energy.", "Nothing tests how far the two crystals would react in time, or whether this interface could be grown. Other faces, endings or oxygen contents can give very different values."], "caution": "Some of these results are doubtful; see the notes after them.", "substrate": {"formula": "AgSbF6", "space_group": "Ia-3", "lattice_lengths_A": [9.587, 9.587, 9.587], "face": "(110)", "cells_in_the_ending": 1, "outer_planes_before_relaxing": "F, F₂ at 0.5 Å, F₂ at 1.3 Å, Ag₂Sb₂F at 1.7 Å (the cut goes through a plane of F₃, and leaves it partly filled, with F)", "on_the_relaxed_bare_face": "each element's outermost atom lies at a depth of 0.0 Å for F, 1.8 Å for Sb and 2.0 Å for Ag", "hse06_gap_eV": 3.34, "r2scan_rvv10_gap_without_spin_orbit_coupling_eV": 2.0, "spin_orbit_coupling_included": true, "bare_ionisation_energy_eV": 9.07, "bare_electron_affinity_eV": 5.73}, "film": {"formula": "Bi2O2Se", "space_group": "I4/mmm", "lattice_lengths_A": [3.884, 3.884, 12.224], "face": "(103)", "cells_in_the_ending": 1, "outer_planes_before_relaxing": "O, BiSe at 0.6 Å, Bi at 0.9 Å, O at 1.4 Å", "on_the_relaxed_bare_face": "each element's outermost atom lies at a depth of 0.0 Å for O, 0.6 Å for Bi and 0.8 Å for Se", "note": "The lattice lengths are the unstrained crystal's, and the bare levels the strained film's.", "hse06_gap_eV": 0.86, "r2scan_rvv10_gap_without_spin_orbit_coupling_eV": 0.85, "spin_orbit_coupling_included": true, "bare_ionisation_energy_eV": 5.5, "bare_electron_affinity_eV": 4.64}, "fit": "4 cells of Bi₂O₂Se(103) on 2 of AgSbF₆(110), with [3-1-1] along [1-1-1], in 130.0 Å² and 352 atoms; the film is strained by +3.9% and −4.6% in the plane and +1.2% along its normal", "values": {"valence_offset_eV": 1.65, "conduction_offset_eV": -0.82, "work_of_separation_J_per_m2": 0.51, "shortest_distance_across_A": 2.2, "interface_dipole_eV": -1.91, "alignment": "straddling (type I), with the lower conduction edge in Bi₂O₂Se and the higher valence edge in Bi₂O₂Se"}, "standard_errors": {}, "definitions": {"valence_offset_eV": "The film's valence edge less the substrate's.", "conduction_offset_eV": "The film's conduction edge less the substrate's.", "work_of_separation_J_per_m2": "The energy to part the interface into two relaxed slabs, with the film still strained.", "shortest_distance_across_A": "The shortest distance between an atom of the substrate and one of the film.", "interface_dipole_eV": "How far joining raises the film's levels against the substrate's, from where a common vacuum level puts them."}, "search": ["the learned potential PET-MAD, with D3's dispersion, relaxed 32 placings, and has a work of separation of 0.53 J/m² for this one", "AgSbF₆ ends, before relaxing and in one cell of its face, in F, F₂ at 0.5 Å, F₂ at 1.3 Å, Ag₂Sb₂F at 1.7 Å (the cut goes through a plane of F₃, and leaves it partly filled, with F)", "Bi₂O₂Se ends, before relaxing and in one cell of its face, in O, BiSe at 0.6 Å, Bi at 0.9 Å, O at 1.4 Å"], "other_endings": [], "bonding": "shortest distance across 2.20 Å (O–Ag, the film's atom first); contacts within 1.17 times their covalent radii and 0.7 Å of both atoms' shortest: O–Ag 0.8 per nm² at 2.20 Å, Se–Ag 1.5 per nm² at 2.52–2.58 Å", "structure": {"cell_A": [[8.303, 0.0, 0.0], [2.768, 15.656, 0.0], [0.0, 0.0, 57.6]], "symbols": "F F F F F F Ag Ag Sb Sb F F F F F F F F F F F F Ag Ag Sb Sb F F F F F F F F F F F F Ag Ag Sb Sb F F F F F F F F F F F F Ag Ag Sb Sb F F F F F F F F F F F F Ag Ag Sb Sb F F F F F F F F F F F F Ag Ag Sb Sb F F F F F F F F F F F F Ag Ag Sb Sb F F F F F F F F F F F F Ag Ag Sb Sb F F F F F F F F F F F F Ag Ag Sb Sb F F F F F F F F F F F F Ag Ag Sb Sb F F F F F F F F F F F F Ag Ag Sb Sb F F F F F F F F F F F F Ag Ag Sb Sb F F F F F F O Bi Se Bi O O Bi Se Bi O O Bi Se Bi O O Bi Se Bi O O Bi Se Bi O O Bi Se Bi O O Bi Se Bi O O Bi Se Bi O O Bi Se Bi O O Bi Se Bi O O Bi Se Bi O O Bi Se Bi O O Bi Se Bi O O Bi Se Bi O O Bi Se Bi O O Bi Se Bi O O Bi Se Bi O O Bi Se Bi O O Bi Se Bi O O Bi Se Bi O O Bi Se Bi O O Bi Se Bi O O Bi Se Bi O O Bi Se Bi O O Bi Se Bi O O Bi Se Bi O O Bi Se Bi O O Bi Se Bi O O Bi Se Bi O O Bi Se Bi O O Bi Se Bi O O Bi Se Bi O", "substrate_atoms": 192, "positions_from_the_learned_potential_A": [[8.37, 5.85, 7.24], [5.53, 2.81, 7.61], [4.97, 0.15, 8.02], [6.12, 5.53, 8.72], [8.18, 3.69, 8.85], [7.21, 1.08, 8.93], [1.14, 1.67, 9.59], [3.84, 6.22, 9.28], [5.38, 1.67, 9.08], [8.0, 5.57, 9.05], [3.55, 2.15, 9.31], [7.89, 7.45, 9.36], [1.57, 5.63, 9.49], [5.88, 3.04, 10.3], [5.26, 0.48, 10.6], [5.4, 7.19, 10.86], [7.65, 5.33, 10.91], [1.64, 3.37, 11.21], [3.86, 4.9, 11.42], [7.73, 1.71, 12.03], [1.79, 0.5, 12.26], [3.9, 2.43, 12.37], [6.61, 3.87, 12.51], [4.17, 0.06, 12.73], [2.75, 3.93, 12.64], [11.07, 15.65, 12.65], [1.64, 5.46, 12.87], [3.73, 7.33, 13.0], [6.08, 6.11, 13.24], [1.64, 2.94, 13.83], [3.89, 4.46, 14.08], [6.08, 2.29, 14.24], [0.14, 0.62, 14.43], [8.44, 7.11, 14.6], [7.76, 4.49, 14.84], [3.73, 1.89, 15.43], [5.67, 0.09, 15.67], [1.8, 5.32, 15.78], [4.15, 5.87, 16.03], [1.38, 1.96, 16.03], [8.3, 5.87, 16.03], [5.54, 1.96, 16.03], [6.5, 6.43, 16.28], [5.4, 3.82, 16.39], [7.34, 2.02, 16.63], [8.84, 7.25, 17.22], [8.16, 4.63, 17.46], [2.63, 3.29, 17.63], [5.0, 1.62, 17.82], [4.41, 7.28, 17.99], [1.12, 0.97, 18.23], [2.23, 5.64, 18.82], [4.57, 4.41, 19.06], [6.66, 6.31, 19.17], [4.15, -0.0, 19.42], [6.92, 3.91, 19.42], [0.0, -0.0, 19.42], [2.77, 3.91, 19.42], [7.18, 1.51, 19.67], [0.96, 3.42, 19.78], [3.31, 2.19, 20.02], [4.41, 6.86, 20.61], [1.12, 0.54, 20.85], [8.84, 6.21, 21.02], [2.91, 4.54, 21.21], [5.67, 3.2, 21.37], [5.0, 0.57, 21.62], [6.45, 5.81, 22.21], [8.38, 4.01, 22.41], [7.4, 1.39, 22.52], [1.53, 2.16, 22.5], [4.05, 6.02, 22.77], [5.61, 1.95, 22.8], [8.25, 5.87, 22.81], [3.8, 2.43, 23.14], [8.11, 7.73, 23.18], [1.76, 5.91, 23.4], [6.11, 3.29, 24.03], [5.53, 0.65, 24.21], [5.47, 7.19, 24.32], [7.74, 5.46, 24.61], [1.8, 3.45, 24.59], [4.05, 4.96, 25.02], [7.76, 1.91, 25.62], [1.81, 0.57, 25.88], [3.88, 2.47, 26.15], [7.42, 4.1, 26.95], [9.49, 7.82, 27.27], [2.8, 4.03, 26.08], [8.27, 0.17, 26.2], [1.74, 5.62, 26.31], [3.72, 7.52, 26.45], [5.98, 6.17, 26.86], [1.47, 3.23, 27.18], [3.74, 4.58, 27.69], [0.23, 0.97, 27.92], [5.6, 13.68, 7.24], [2.77, 10.63, 7.61], [2.2, 7.98, 8.02], [3.35, 13.36, 8.72], [5.42, 11.51, 8.85], [4.44, 8.91, 8.93], [6.67, 9.5, 9.59], [9.37, 14.05, 9.28], [2.61, 9.49, 9.08], [5.24, 13.4, 9.05], [9.08, 9.98, 9.31], [5.12, 15.28, 9.36], [7.1, 13.46, 9.49], [3.12, 10.87, 10.3], [2.5, 8.3, 10.6], [10.94, 15.02, 10.86], [4.89, 13.15, 10.91], [7.18, 11.19, 11.21], [9.39, 12.72, 11.42], [4.97, 9.53, 12.03], [7.33, 8.33, 12.26], [9.43, 10.26, 12.37], [3.84, 11.7, 12.51], [1.4, 7.89, 12.73], [8.29, 11.76, 12.64], [5.53, 7.83, 12.65], [7.18, 13.28, 12.87], [9.26, 15.16, 13.0], [3.31, 13.94, 13.24], [7.18, 10.77, 13.83], [9.43, 12.29, 14.08], [3.31, 10.12, 14.24], [5.67, 8.45, 14.43], [5.67, 14.94, 14.6], [5.0, 12.32, 14.84], [9.27, 9.72, 15.43], [2.91, 7.92, 15.67], [7.34, 13.14, 15.78], [9.69, 13.7, 16.03], [6.92, 9.79, 16.03], [5.54, 13.7, 16.03], [2.77, 9.79, 16.03], [3.73, 14.25, 16.28], [2.63, 11.65, 16.39], [4.57, 9.85, 16.63], [6.08, 15.08, 17.22], [5.4, 12.46, 17.46], [8.16, 11.12, 17.63], [2.23, 9.45, 17.82], [9.95, 15.11, 17.99], [6.66, 8.8, 18.23], [7.76, 13.46, 18.82], [10.11, 12.23, 19.06], [3.89, 14.14, 19.17], [1.38, 7.83, 19.42], [4.15, 11.74, 19.42], [5.54, 7.83, 19.42], [8.3, 11.74, 19.42], [4.41, 9.34, 19.67], [6.5, 11.25, 19.78], [8.84, 10.02, 20.02], [9.95, 14.69, 20.61], [6.66, 8.37, 20.85], [6.08, 14.04, 21.02], [8.44, 12.36, 21.21], [2.91, 11.03, 21.37], [2.23, 8.4, 21.62], [3.68, 13.65, 22.23], [5.65, 11.84, 22.49], [4.63, 9.26, 22.52], [7.05, 9.89, 22.61], [9.6, 13.89, 22.77], [2.82, 9.77, 22.81], [5.49, 13.71, 22.8], [9.33, 10.34, 23.11], [5.37, 15.57, 23.19], [7.28, 13.78, 23.46], [3.37, 11.15, 24.03], [2.73, 8.51, 24.21], [10.9, 15.13, 24.45], [4.99, 13.39, 24.63], [7.31, 11.21, 24.79], [9.52, 12.75, 24.91], [5.18, 9.61, 25.45], [7.4, 8.2, 25.93], [9.6, 10.14, 25.95], [4.08, 11.64, 26.25], [6.74, 15.34, 25.63], [8.53, 11.7, 26.14], [5.54, 7.87, 26.07], [7.42, 13.2, 26.63], [9.24, 15.43, 26.66], [3.25, 14.13, 26.89], [7.47, 10.7, 27.39], [9.78, 12.24, 27.46], [5.59, 8.55, 27.88], [5.4, 0.78, 50.36], [3.28, 1.2, 49.8], [3.31, 15.39, 49.58], [8.79, 14.62, 49.52], [6.51, 14.72, 49.0], [2.96, 1.18, 47.59], [0.71, 1.52, 47.13], [6.23, 0.25, 46.93], [6.2, 14.78, 46.73], [4.04, 15.17, 46.19], [0.36, 1.67, 44.79], [8.54, 13.89, 44.19], [3.68, 0.89, 44.08], [3.68, 15.24, 43.96], [7.01, 0.07, 43.37], [8.21, 14.04, 41.94], [6.02, 14.52, 41.35], [1.15, 1.51, 41.23], [6.69, 0.2, 41.11], [4.48, 0.69, 40.52], [5.69, 14.66, 39.09], [3.49, 15.14, 38.5], [9.0, 13.87, 38.38], [4.17, 0.82, 38.26], [1.96, 1.31, 37.67], [3.16, 15.28, 36.25], [6.5, 0.1, 35.65], [6.48, 14.49, 35.54], [1.64, 1.44, 35.42], [7.74, 1.94, 34.83], [6.17, 0.22, 33.44], [4.0, 0.5, 32.85], [3.93, 15.17, 32.76], [7.39, 1.9, 32.54], [7.26, 14.12, 32.05], [3.71, 0.55, 30.63], [1.58, 0.87, 30.03], [9.6, 15.6, 30.19], [7.14, 14.14, 29.8], [4.92, 14.66, 29.11], [6.09, 4.7, 50.36], [3.97, 5.11, 49.8], [1.24, 3.65, 49.58], [6.72, 2.88, 49.52], [4.44, 2.98, 49.0], [3.65, 5.1, 47.59], [1.4, 5.44, 47.13], [6.92, 4.16, 46.93], [4.13, 3.04, 46.73], [1.97, 3.42, 46.19], [1.05, 5.59, 44.79], [6.47, 2.15, 44.19], [4.37, 4.8, 44.08], [1.61, 3.49, 43.96], [7.7, 3.99, 43.37], [6.14, 2.29, 41.94], [3.94, 2.77, 41.35], [1.84, 5.42, 41.23], [7.38, 4.11, 41.11], [5.18, 4.61, 40.52], [3.61, 2.91, 39.09], [1.42, 3.4, 38.5], [6.93, 2.13, 38.38], [4.86, 4.74, 38.26], [2.65, 5.23, 37.67], [1.08, 3.54, 36.25], [7.19, 4.02, 35.65], [4.4, 2.75, 35.54], [2.33, 5.36, 35.42], [8.43, 5.85, 34.83], [6.85, 4.14, 33.39], [4.68, 4.48, 32.77], [1.82, 3.47, 32.59], [8.05, 5.94, 32.56], [5.2, 2.44, 31.95], [4.37, 4.53, 30.52], [2.16, 4.63, 29.92], [7.5, 3.95, 29.61], [4.98, 2.39, 29.74], [2.77, 2.65, 29.4], [6.78, 8.61, 50.36], [4.66, 9.02, 49.8], [1.93, 7.57, 49.58], [7.41, 6.79, 49.52], [5.13, 6.9, 49.0], [4.34, 9.01, 47.59], [2.09, 9.35, 47.13], [7.62, 8.07, 46.93], [4.82, 6.95, 46.73], [2.66, 7.34, 46.19], [1.74, 9.5, 44.79], [7.16, 6.07, 44.19], [5.06, 8.71, 44.08], [2.3, 7.41, 43.96], [8.39, 7.9, 43.37], [6.83, 6.21, 41.94], [4.63, 6.69, 41.35], [2.53, 9.34, 41.23], [8.08, 8.03, 41.11], [5.87, 8.52, 40.52], [4.3, 6.83, 39.09], [2.11, 7.31, 38.5], [7.62, 6.04, 38.38], [5.55, 8.65, 38.26], [3.34, 9.14, 37.67], [1.78, 7.45, 36.25], [7.89, 7.93, 35.65], [5.09, 6.66, 35.54], [3.02, 9.27, 35.42], [9.12, 9.76, 34.83], [7.51, 7.97, 33.4], [5.37, 8.47, 32.77], [2.53, 7.3, 32.64], [8.78, 9.97, 32.53], [5.85, 6.36, 31.92], [5.06, 8.59, 30.57], [2.69, 8.57, 30.15], [8.34, 7.85, 29.63], [5.49, 6.39, 29.7], [3.32, 6.75, 29.37], [7.47, 12.53, 50.36], [5.35, 12.94, 49.8], [2.62, 11.48, 49.58], [8.1, 10.7, 49.52], [5.82, 10.81, 49.0], [5.03, 12.93, 47.59], [2.78, 13.27, 47.13], [8.31, 11.99, 46.93], [5.51, 10.87, 46.73], [3.35, 11.25, 46.19], [2.43, 13.41, 44.79], [7.85, 9.98, 44.19], [5.75, 12.63, 44.08], [2.99, 11.32, 43.96], [9.09, 11.81, 43.37], [7.52, 10.12, 41.94], [5.33, 10.6, 41.35], [3.23, 13.25, 41.23], [8.77, 11.94, 41.11], [6.56, 12.44, 40.52], [4.99, 10.74, 39.09], [2.8, 11.22, 38.5], [8.31, 9.96, 38.38], [6.24, 12.56, 38.26], [4.03, 13.06, 37.67], [2.47, 11.36, 36.25], [8.58, 11.84, 35.65], [5.79, 10.58, 35.54], [3.72, 13.18, 35.42], [9.81, 13.68, 34.83], [8.21, 11.92, 33.47], [5.98, 12.3, 32.85], [3.21, 11.18, 32.73], [9.55, 13.66, 32.46], [6.55, 10.29, 32.05], [5.61, 12.44, 30.64], [3.73, 12.88, 29.58], [8.89, 11.75, 30.23], [6.29, 10.38, 29.66], [4.56, 11.39, 28.43]], "relaxed_positions_A": [[8.37, 5.85, 7.24], [5.53, 2.81, 7.61], [4.97, 0.15, 8.02], [6.12, 5.53, 8.72], [8.18, 3.69, 8.85], [7.21, 1.08, 8.93], [1.14, 1.67, 9.59], [3.84, 6.22, 9.28], [5.38, 1.67, 9.08], [8.0, 5.57, 9.05], [3.55, 2.15, 9.31], [7.89, 7.45, 9.36], [1.57, 5.63, 9.49], [5.88, 3.04, 10.3], [5.26, 0.48, 10.6], [5.4, 7.19, 10.86], [7.65, 5.33, 10.91], [1.64, 3.37, 11.21], [3.86, 4.9, 11.42], [7.73, 1.71, 12.03], [1.79, 0.5, 12.26], [3.9, 2.43, 12.37], [6.61, 3.87, 12.51], [4.17, 0.06, 12.73], [2.75, 3.93, 12.64], [11.07, 15.65, 12.65], [1.64, 5.46, 12.87], [3.73, 7.33, 13.0], [6.08, 6.11, 13.24], [1.64, 2.94, 13.83], [3.89, 4.46, 14.08], [6.08, 2.29, 14.24], [0.14, 0.62, 14.43], [8.44, 7.11, 14.6], [7.76, 4.49, 14.84], [3.73, 1.89, 15.43], [5.67, 0.09, 15.67], [1.8, 5.32, 15.78], [4.15, 5.87, 16.03], [1.38, 1.96, 16.03], [8.3, 5.87, 16.03], [5.54, 1.96, 16.03], [6.5, 6.43, 16.28], [5.4, 3.82, 16.39], [7.34, 2.02, 16.63], [8.84, 7.25, 17.22], [8.16, 4.63, 17.46], [2.63, 3.29, 17.63], [5.0, 1.62, 17.82], [4.41, 7.28, 17.99], [1.12, 0.97, 18.23], [2.23, 5.64, 18.82], [4.57, 4.41, 19.06], [6.66, 6.31, 19.17], [4.15, 0.0, 19.42], [6.92, 3.91, 19.42], [0.0, 0.0, 19.42], [2.77, 3.91, 19.42], [7.18, 1.51, 19.67], [0.96, 3.42, 19.78], [3.31, 2.19, 20.02], [4.41, 6.86, 20.61], [1.12, 0.54, 20.85], [8.84, 6.21, 21.02], [2.91, 4.54, 21.21], [5.67, 3.2, 21.37], [5.0, 0.57, 21.62], [6.51, 5.78, 22.21], [8.43, 4.0, 22.4], [7.39, 1.38, 22.48], [1.47, 2.06, 22.65], [4.12, 6.02, 22.81], [5.61, 1.95, 22.79], [8.3, 5.85, 22.82], [3.8, 2.44, 23.11], [8.16, 7.7, 23.17], [1.81, 5.9, 23.36], [6.14, 3.29, 23.99], [5.52, 0.66, 24.2], [5.61, 7.2, 24.31], [7.81, 5.43, 24.6], [1.88, 3.46, 24.6], [4.14, 4.88, 25.0], [7.8, 1.95, 25.57], [1.82, 0.62, 25.79], [3.92, 2.41, 26.13], [7.45, 4.03, 27.05], [8.89, 6.74, 27.75], [2.89, 4.01, 26.09], [8.29, 0.21, 26.15], [1.86, 5.62, 26.22], [3.82, 7.47, 26.35], [6.07, 6.16, 26.85], [1.52, 3.26, 27.16], [3.85, 4.53, 27.66], [0.26, 0.98, 27.87], [5.6, 13.68, 7.24], [2.77, 10.63, 7.61], [2.2, 7.98, 8.02], [3.35, 13.36, 8.72], [5.42, 11.51, 8.85], [4.44, 8.91, 8.93], [6.67, 9.5, 9.59], [9.37, 14.05, 9.28], [2.61, 9.49, 9.08], [5.24, 13.4, 9.05], [9.08, 9.98, 9.31], [5.12, 15.28, 9.36], [7.1, 13.46, 9.49], [3.12, 10.87, 10.3], [2.5, 8.3, 10.6], [10.94, 15.02, 10.86], [4.89, 13.15, 10.91], [7.18, 11.19, 11.21], [9.39, 12.72, 11.42], [4.97, 9.53, 12.03], [7.33, 8.33, 12.26], [9.43, 10.26, 12.37], [3.84, 11.7, 12.51], [1.4, 7.89, 12.73], [8.29, 11.76, 12.64], [5.53, 7.83, 12.65], [7.18, 13.28, 12.87], [9.26, 15.16, 13.0], [3.31, 13.94, 13.24], [7.18, 10.77, 13.83], [9.43, 12.29, 14.08], [3.31, 10.12, 14.24], [5.67, 8.45, 14.43], [5.67, 14.94, 14.6], [5.0, 12.32, 14.84], [9.27, 9.72, 15.43], [2.91, 7.92, 15.67], [7.34, 13.14, 15.78], [9.69, 13.7, 16.03], [6.92, 9.79, 16.03], [5.54, 13.7, 16.03], [2.77, 9.79, 16.03], [3.73, 14.25, 16.28], [2.63, 11.65, 16.39], [4.57, 9.85, 16.63], [6.08, 15.08, 17.22], [5.4, 12.46, 17.46], [8.16, 11.12, 17.63], [2.23, 9.45, 17.82], [9.95, 15.11, 17.99], [6.66, 8.8, 18.23], [7.76, 13.46, 18.82], [10.11, 12.23, 19.06], [3.89, 14.14, 19.17], [1.38, 7.83, 19.42], [4.15, 11.74, 19.42], [5.54, 7.83, 19.42], [8.3, 11.74, 19.42], [4.41, 9.34, 19.67], [6.5, 11.25, 19.78], [8.84, 10.02, 20.02], [9.95, 14.69, 20.61], [6.66, 8.37, 20.85], [6.08, 14.04, 21.02], [8.44, 12.36, 21.21], [2.91, 11.03, 21.37], [2.23, 8.4, 21.62], [3.73, 13.61, 22.22], [5.72, 11.84, 22.47], [4.59, 9.25, 22.51], [6.94, 9.76, 22.89], [9.67, 13.79, 22.78], [2.79, 9.78, 22.81], [5.52, 13.69, 22.8], [9.3, 10.35, 23.06], [5.37, 15.55, 23.17], [7.31, 13.81, 23.44], [3.37, 11.17, 24.0], [2.71, 8.54, 24.21], [10.91, 15.19, 24.4], [5.02, 13.36, 24.61], [7.33, 11.31, 24.82], [9.5, 12.88, 24.98], [5.28, 9.59, 25.39], [7.48, 8.18, 26.0], [9.68, 10.31, 25.91], [4.06, 11.58, 26.27], [6.75, 15.36, 25.69], [8.54, 11.78, 26.2], [5.62, 7.86, 26.07], [7.39, 13.25, 26.68], [9.25, 15.49, 26.6], [3.29, 14.17, 26.8], [7.5, 10.74, 27.41], [9.75, 12.38, 27.53], [5.6, 8.56, 27.87], [5.34, 0.76, 50.43], [3.22, 1.18, 49.87], [3.25, 15.37, 49.65], [8.73, 14.6, 49.59], [6.45, 14.7, 49.07], [2.89, 1.16, 47.66], [0.65, 1.5, 47.2], [6.17, 0.23, 47.0], [6.14, 14.76, 46.8], [3.98, 15.14, 46.26], [0.3, 1.65, 44.85], [8.48, 13.87, 44.26], [3.61, 0.87, 44.15], [3.62, 15.21, 44.03], [6.95, 0.05, 43.43], [8.15, 14.01, 42.01], [5.96, 14.5, 41.41], [1.09, 1.49, 41.3], [6.63, 0.18, 41.18], [4.42, 0.67, 40.59], [5.62, 14.64, 39.16], [3.43, 15.12, 38.57], [8.94, 13.85, 38.45], [4.11, 0.8, 38.33], [1.9, 1.29, 37.74], [3.1, 15.26, 36.31], [6.44, 0.08, 35.72], [6.42, 14.47, 35.61], [1.58, 1.42, 35.49], [7.67, 1.91, 34.89], [6.12, 0.18, 33.5], [3.94, 0.46, 32.91], [3.87, 15.13, 32.81], [7.34, 1.89, 32.63], [7.2, 14.1, 32.1], [3.63, 0.54, 30.68], [1.49, 0.82, 30.1], [9.53, 15.58, 30.18], [7.11, 14.12, 29.87], [4.82, 14.64, 29.14], [6.03, 4.68, 50.43], [3.91, 5.09, 49.87], [1.18, 3.63, 49.65], [6.65, 2.85, 49.59], [4.38, 2.96, 49.07], [3.59, 5.08, 47.66], [1.34, 5.42, 47.2], [6.86, 4.14, 47.0], [4.07, 3.02, 46.8], [1.9, 3.4, 46.26], [0.99, 5.57, 44.85], [6.41, 2.13, 44.26], [4.31, 4.78, 44.15], [1.55, 3.47, 44.03], [7.64, 3.97, 43.43], [6.07, 2.27, 42.01], [3.88, 2.75, 41.41], [1.78, 5.4, 41.3], [7.32, 4.09, 41.18], [5.12, 4.59, 40.59], [3.55, 2.89, 39.16], [1.36, 3.37, 38.57], [6.87, 2.11, 38.45], [4.8, 4.71, 38.33], [2.59, 5.21, 37.74], [1.02, 3.51, 36.31], [7.13, 4.0, 35.72], [4.34, 2.73, 35.61], [2.27, 5.34, 35.49], [8.37, 5.83, 34.89], [6.79, 4.09, 33.45], [4.64, 4.44, 32.85], [1.76, 3.41, 32.68], [8.0, 5.95, 32.62], [5.15, 2.41, 32.01], [4.3, 4.5, 30.6], [2.08, 4.56, 30.08], [7.45, 3.94, 29.63], [4.89, 2.36, 29.82], [2.67, 2.63, 29.44], [6.72, 8.59, 50.43], [4.6, 9.0, 49.87], [1.87, 7.55, 49.65], [7.35, 6.77, 49.59], [5.07, 6.87, 49.07], [4.28, 8.99, 47.66], [2.03, 9.33, 47.2], [7.56, 8.05, 47.0], [4.76, 6.93, 46.8], [2.6, 7.32, 46.26], [1.68, 9.48, 44.85], [7.1, 6.05, 44.26], [5.0, 8.69, 44.15], [2.24, 7.39, 44.03], [8.33, 7.88, 43.43], [6.77, 6.19, 42.01], [4.57, 6.67, 41.41], [2.47, 9.31, 41.3], [8.01, 8.01, 41.18], [5.81, 8.5, 40.59], [4.24, 6.81, 39.16], [2.05, 7.29, 38.57], [7.56, 6.02, 38.45], [5.49, 8.63, 38.33], [3.28, 9.12, 37.74], [1.71, 7.43, 36.31], [7.82, 7.91, 35.72], [5.03, 6.64, 35.61], [2.96, 9.25, 35.49], [9.06, 9.74, 34.89], [7.44, 7.96, 33.46], [5.3, 8.43, 32.83], [2.46, 7.29, 32.67], [8.73, 9.95, 32.62], [5.78, 6.33, 31.98], [4.92, 8.54, 30.62], [2.65, 8.53, 30.18], [8.16, 7.82, 29.91], [5.39, 6.36, 29.77], [3.21, 6.71, 29.36], [7.41, 12.5, 50.43], [5.29, 12.92, 49.87], [2.56, 11.46, 49.65], [8.04, 10.68, 49.59], [5.76, 10.79, 49.07], [4.97, 12.91, 47.66], [2.72, 13.25, 47.2], [8.25, 11.97, 47.0], [5.45, 10.85, 46.8], [3.29, 11.23, 46.26], [2.37, 13.39, 44.85], [7.79, 9.96, 44.26], [5.69, 12.61, 44.15], [2.93, 11.3, 44.03], [9.02, 11.79, 43.43], [7.46, 10.1, 42.01], [5.27, 10.58, 41.41], [3.16, 13.23, 41.3], [8.71, 11.92, 41.18], [6.5, 12.41, 40.59], [4.93, 10.72, 39.16], [2.74, 11.2, 38.57], [8.25, 9.94, 38.45], [6.18, 12.54, 38.33], [3.97, 13.04, 37.74], [2.41, 11.34, 36.31], [8.52, 11.82, 35.72], [5.72, 10.56, 35.61], [3.66, 13.16, 35.49], [9.75, 13.66, 34.89], [8.15, 11.9, 33.52], [5.92, 12.25, 32.89], [3.14, 11.16, 32.78], [9.5, 13.65, 32.57], [6.47, 10.25, 32.08], [5.54, 12.41, 30.69], [3.68, 12.87, 29.6], [8.78, 11.72, 30.27], [6.25, 10.38, 29.72], [4.56, 11.42, 28.41]], "largest_force_eV_per_A": 0.066}, "notes_on_the_results": {"warnings": ["AgSbF₆'s bare levels, and so the dipole, are those of its partly filled plane, and may be far from a real surface's. So may the line-up, where the crystals hardly bond.", "The joined cell has rearranged, moving an atom of Ag in AgSbF₆ by 2.1 Å, and another search could end elsewhere.", "AgSbF₆ relaxed to a volume 6% under that of the measured structure from which it started.", "The comparison with measurements had no search of the whole zone, and took every spin–orbit shift from r²SCAN, so it doesn't test how the edges of Bi₂O₂Se are found here."]}, "run_times": ["structure search with the learned potential PET-MAD and D3 (352 atoms): 1,851 s on 16 vCPUs (AMD EPYC).", "r²SCAN+rVV10 potentials and edges of a bulk crystal in our DFT code, 2 runs (5 to 32 atoms): 5 to 9 s each on 16 vCPUs (AMD EPYC).", "HSE06 band edges of a bulk crystal in our DFT code (32 atoms): 10 s on 60 vCPUs (AMD EPYC).", "HSE06 band edges of a bulk crystal in our DFT code (5 atoms): 6 s on 16 vCPUs (AMD EPYC).", "r²SCAN+rVV10 relaxation of a slab in our DFT code, 2 runs (352 atoms): 852 to 3,612 s each on 60 vCPUs (Intel Xeon).", "r²SCAN+rVV10 single point of a slab in our DFT code (352 atoms): 1,352 s on 60 vCPUs (Intel Xeon).", "r²SCAN+rVV10 relaxation of a slab in our DFT code, 2 runs (160 to 192 atoms): 326 to 611 s each on 16 vCPUs (AMD EPYC).", "r²SCAN+rVV10 single point of a slab in our DFT code, 2 runs (160 to 192 atoms): 255 to 261 s each on 16 vCPUs (AMD EPYC).", "HSE06 band edges of AgSbF₆, at listed points and over the zone, in our DFT code (32 atoms): 19 s on 16 vCPUs (AMD EPYC).", "HSE06 band edges of Bi₂O₂Se, at listed points and over the zone, in our DFT code (5 atoms): 14 s on 16 vCPUs (AMD EPYC).", "HSE06 band edges of Bi₂O₂Se over the zone, without and with spin–orbit coupling, each started from r²SCAN, in our DFT code (5 atoms): 34 s on 16 vCPUs (Intel Xeon)."]}